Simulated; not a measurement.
{"conductor": "WC (WC type)", "space_group": "P-6m2 (187)", "shape": "a free-standing wire along [2-1-10]", "atoms_in_the_bare_cut's_repeat": "W13C13", "nominal_diameter_nm_at_r²SCAN's_lattice": 1.09, "series": ["The wires of WC (WC type) along [2-1-10]", "Conductors' bare wires of about 1.25 nm in diameter"], "about": "The ballistic conductance counts the channels that are open along the current, with the atoms at rest. It's the most that this perfect periodic structure could pass, with ideal contacts, and isn't a resistivity: a real line conducts far less once it's longer than a mean free path, and roughness can scatter its surface's states most.", "method": "Plane-wave PAW DFT in VASP, in r²SCAN, PBEsol, RPBE and PBEsol+SOC, at 450 eV, with the datasets C and W_sv, about 11 Å of vacuum and no dipole correction. The structure is r²SCAN's, and in PBEsol and RPBE it's scaled evenly to that method's own bulk volume, without being relaxed again. PBEsol+SOC adds spin–orbit coupling to PBEsol's converged potential from a run with no spin, without further self-consistency. The self-consistent run, which gives the work function, has a Gaussian smearing of 0.06 eV, and k-points that span 60 Å or more. In its fixed potential we took the bands and their slopes at 77 k-points in r²SCAN, on a mesh that is 3 times as fine near the Fermi level. Our own script then continued each level linearly across its cell of that mesh, found the chemical potential at 300 K, and averaged the number of open channels over the electrons' energies. The bulk's values are calculated likewise, along the same direction. The nominal diameter and cross-section are those of a cylinder that holds the conductor's atoms at the bulk's mean volume for an atom. The excess energy is at 0 K, over as much of the bulk crystal as its atoms make. 1 fΩ m² is 10⁻¹⁵ Ω m², and one quantum is 77.5 µS.", "structure_found_by": "Of the round cuts of about this diameter through the crystal, we took the one that breaks the fewest bonds for its girth and keeps near the formula, by a count of bonds and not by DFT. It keeps r²SCAN's bulk lattice along its axis, in the shortest repeat. PBEsol relaxed all its atoms, both as cut and from a shaken start with no symmetry. The shaken one ended no lower, to within 8 meV, so r²SCAN then relaxed the other. Longer repeats and other packings weren't searched, so it needn't be the lowest form, and a real wire might reconstruct or break up. r²SCAN's relaxation has 0.1 eV of smearing, and k-points that span 40 Å or more. With those it also tried a start with parallel moments and one with mixed signs. The cell is 0.016 eV lower with moments, so it was relaxed again with them, and the other methods start from those. Each method's final run also started from larger moments, whose state is taken, with no further relaxation, if it's over 3 meV lower. r²SCAN was also searched again with its final run's settings, from parallel and mixed moments, and the lowest settled state is taken if it's over 3 meV lower, in that method alone and with no further relaxation. Another magnetic order may be lower still.", "tests": "Our sums gave free electrons' exact conductance within 1% in one, two and three dimensions, but they can miscount at a node or a small gap, usually upwards, unless the mesh there is very fine. Several metals' bulk conductances are within about 1% of those that a second code, our DFT code, gave by another method, and CoSi's and CuAl2's within 3%. A finer mesh moved most tested bulks' by at most about 1%. In six wires, of Cu, Ru, Mo, NiAl, CoSi and NbAs, a cutoff of 600 eV, 5 Å more vacuum or denser k-points in the self-consistent run moved r²SCAN's conductance by at most 1.3%, its excess energy by 0.2% and its work function by 0.09 eV (2%). Two other settings matter more. ", "lab_check": "The conductance hasn't been checked against measurements. The work functions missed our check, on 24 clean faces of ten elements, in films of 1.5 nm or more, against Derry, Kern and Worth's recommended values (as arXiv:1902.07811 quotes them). On average r²SCAN's were 0.28 eV (5.9%) off, PBEsol's 0.20 eV (4.2%) and RPBE's 0.41 eV (8.7%), mostly too low, where our mark was 5%. Their changes between faces were 38 to 43% off, against a mark of 35%, though about 89% had the right sign.", "doubts": ["Some of these results are doubtful; see the notes after them."], "results": {"r²SCAN": {"ballistic_conductance_along": {"[2-1-10]": {"in_quanta_of_2e2_over_h": 7.48, "per_area_of_the_cross_section_per_fOhm_m2": 0.622, "the_bulk's_per_fOhm_m2": 0.264, "over_the_bulk's": 2.35, "quanta_with_the_chemical_potential_shifted_by_eV": {"-0.2": 5.18, "-0.1": 6.61, "+0.1": 8.2, "+0.2": 8.85}, "percent_in_the_up_spin": 50, "conductivity_over_the_bulk's_if_all_states_had_one_lifetime": 2.03}}, "the_bulk's_density_of_states": 0.135, "work_function_eV": 4.6, "excess_energy_eV_per_atom": 0.99, "excess_energy_per_nominal_surface_J_m2": 4.13, "another_state_of_the_spins": {"from": "larger starting moments", "the_cell's_energy_over_the_state_above_eV": -0.001, "moments_muB": {"least": -0.23, "most": 0.24, "sum": 0.24}}}, "PBEsol": {"lengths_scaled_by": 0.9952, "ballistic_conductance_along": {"[2-1-10]": {"in_quanta_of_2e2_over_h": 7.91, "per_area_of_the_cross_section_per_fOhm_m2": 0.664, "the_bulk's_per_fOhm_m2": 0.303, "over_the_bulk's": 2.19, "quanta_with_the_chemical_potential_shifted_by_eV": {"-0.2": 5.71, "-0.1": 6.58, "+0.1": 8.29, "+0.2": 8.9}, "percent_in_the_up_spin": 50, "conductivity_over_the_bulk's_if_all_states_had_one_lifetime": 1.78}}, "density_of_states_at_the_chemical_potential_per_eV_and_atom_of_the_conductor": 0.449, "the_bulk's_density_of_states": 0.15, "work_function_eV": 4.66, "excess_energy_eV_per_atom": 1.027, "excess_energy_per_nominal_surface_J_m2": 4.33, "moments_in_the_atoms'_spheres_muB": {"least": 0.0, "sum": 0.13}}, "RPBE": {"lengths_scaled_by": 1.0065, "ballistic_conductance_along": {"[2-1-10]": {"in_quanta_of_2e2_over_h": 7.65, "per_area_of_the_cross_section_per_fOhm_m2": 0.628, "the_bulk's_per_fOhm_m2": 0.275, "over_the_bulk's": 2.28, "quanta_with_the_chemical_potential_shifted_by_eV": {"-0.2": 5.63, "-0.1": 6.77, "+0.1": 8.06, "+0.2": 8.75}, "percent_in_the_up_spin": 51, "conductivity_over_the_bulk's_if_all_states_had_one_lifetime": 1.93}}, "density_of_states_at_the_chemical_potential_per_eV_and_atom_of_the_conductor": 0.425, "the_bulk's_density_of_states": 0.151, "work_function_eV": 4.46, "excess_energy_eV_per_atom": 0.878, "excess_energy_per_nominal_surface_J_m2": 3.62, "moments_in_the_atoms'_spheres_muB": {"sum": 0.29}, "another_state_of_the_spins": {"from": "larger starting moments", "the_cell's_energy_over_the_state_above_eV": 0.004, "moments_muB": {"least": -0.06, "most": 0.11, "sum": 0.09}}}, "PBEsol+SOC": {"lengths_scaled_by": 0.9952, "ballistic_conductance_along": {"[2-1-10]": {"in_quanta_of_2e2_over_h": 7.35, "per_area_of_the_cross_section_per_fOhm_m2": 0.616, "the_bulk's_per_fOhm_m2": 0.298, "over_the_bulk's": 2.06, "quanta_with_the_chemical_potential_shifted_by_eV": {"-0.2": 5.81, "-0.1": 7.0, "+0.1": 7.36, "+0.2": 8.19}, "conductivity_over_the_bulk's_if_all_states_had_one_lifetime": 1.79}}, "density_of_states_at_the_chemical_potential_per_eV_and_atom_of_the_conductor": 0.456, "the_bulk's_density_of_states": 0.156}}, "agreement_on_the_conductance_per_area": {"[2-1-10]": {"range_across_methods_as_percent_of_their_mean": 7, "it_is": "above the bulk's in every method"}}, "inside_the_wire": {"about": "In r²SCAN. The shares of the conductance along [2-1-10] weigh each state by its projections on the atoms' spheres, which favour d orbitals.", "a_bond_joins_atoms_of_the_ideal_cut_within_A": 2.64, "percent_of_the_bulk's_bonds_lost": 19, "mean_change_in_a_bond's_length_percent": -2.3, "widest_distance_across_between_nuclei_A": 10.1, "percent_of_atoms_that_lost_a_bond": 54, "percent_of_the_conductance_on_those": 74}, "structure_in_r²SCAN": {"repeat_A": [[2.9164, 0.0, 0.0]], "currents'_directions": {"[2-1-10]": [1.0, 0.0, 0.0]}, "atoms_A": [["C", 0.0, 6.048, 8.5], ["W", 0.0, 4.626, 10.196], ["W", 1.458, 4.648, 7.668], ["C", 1.458, 6.074, 11.002], ["C", 0.0, 3.274, 8.521], ["W", 0.0, 7.467, 10.151], ["W", 1.458, 7.438, 7.677], ["C", 1.458, 3.228, 10.982], ["C", 1.458, 6.063, 5.976], ["C", 0.0, 8.895, 8.489], ["W", 1.458, 4.685, 12.694], ["W", 0.0, 1.743, 10.076], ["C", 1.458, 3.292, 5.987], ["W", 1.458, 1.861, 7.574], ["C", 1.458, 8.924, 11.011], ["W", 0.0, 4.612, 5.276], ["W", 1.458, 7.438, 12.587], ["C", 0.0, 6.186, 13.277], ["W", 0.0, 7.522, 5.29], ["C", 1.458, 8.824, 6.05], ["C", 0.0, 3.189, 13.282], ["C", 0.0, 0.702, 8.238], ["W", 1.458, 1.908, 12.694], ["W", 0.0, 10.186, 10.05], ["W", 1.458, 10.21, 7.632], ["C", 1.458, 0.708, 11.175]], "their_moments_muB": [0.0, 0.0, 0.0, 0.0, 0.0, 0.0, 0.0, 0.0, 0.0, 0.0, 0.0, 0.0, 0.0, 0.0]}, "notes_on_the_results": {"doubts": ["It has moments in r²SCAN, unlike the bulk in these runs. r²SCAN tends to overestimate a metal's moments, so they may be too large or spurious.", "The methods differ by over half on the largest moment, which is part of their spread.", "Its moments gain only 16 meV, on few k-points, and weren't checked on denser ones, which removed some such gains in other wires.", "PBEsol's state has some spin, which PBEsol+SOC leaves out, so their difference needn't have the size, or even the sign, of spin–orbit coupling's own effect.", "In r²SCAN and RPBE two starts ended in different states of the spins. "]}, "run_times": ["r²SCAN relaxation of a bulk crystal, in VASP, 2 runs (2 atoms): 16 to 41 s each on 16 vCPUs (AMD EPYC, Intel Xeon).", "r²SCAN bands of a bulk crystal, in VASP (2 atoms): 1,062 s on 16 vCPUs (AMD EPYC).", "PBEsol relaxation of a bulk crystal, in VASP, 2 runs (2 atoms): 11 to 50 s each on 16 vCPUs (AMD EPYC, Intel Xeon).", "PBEsol bands of a bulk crystal, in VASP (2 atoms): 257 s on 16 vCPUs (AMD EPYC).", "RPBE relaxation of a bulk crystal, in VASP, 2 runs (2 atoms): 10 to 38 s each on 16 vCPUs (AMD EPYC, Intel Xeon).", "RPBE bands of a bulk crystal, in VASP (2 atoms): 310 s on 16 vCPUs (AMD EPYC).", "PBEsol bands with spin–orbit coupling of a bulk crystal, in VASP (2 atoms): 1,563 s on 16 vCPUs (AMD EPYC).", "PBEsol relaxation of a wire, in VASP, 2 runs (26 atoms): 557 to 1,037 s each on 32 vCPUs (AMD EPYC, Intel Xeon).", "r²SCAN relaxation of a wire, in VASP, 2 runs (26 atoms): 503 to 704 s each on 32 vCPUs (AMD EPYC, Intel Xeon).", "r²SCAN single point of a wire, in VASP, 5 runs (26 atoms): 615 to 1,272 s each on 32 vCPUs (AMD EPYC, Intel Xeon).", "r²SCAN bands of a wire, in VASP (26 atoms): 5,207 s on 32 vCPUs (Intel Xeon).", "r²SCAN single point of a bulk crystal, in VASP (2 atoms): 106 s on 16 vCPUs (AMD EPYC).", "PBEsol bands of a wire, in VASP (26 atoms): 3,471 s on 32 vCPUs (Intel Xeon).", "PBEsol single point of a wire, in VASP (26 atoms): 275 s on 32 vCPUs (Intel Xeon).", "PBEsol single point of a bulk crystal, in VASP (2 atoms): 32 s on 16 vCPUs (AMD EPYC).", "RPBE bands of a wire, in VASP (26 atoms): 2,726 s on 32 vCPUs (AMD EPYC).", "RPBE single point of a wire, in VASP (26 atoms): 396 s on 32 vCPUs (Intel Xeon).", "RPBE single point of a bulk crystal, in VASP (2 atoms): 48 s on 16 vCPUs (AMD EPYC).", "PBEsol bands with spin–orbit coupling of a wire, in VASP (26 atoms): 3,703 s on 32 vCPUs (Intel Xeon)."]}